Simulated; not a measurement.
{"formula": "Y2RhIr3Ga4", "space_group": "P-4m2", "property": "Mössbauer parameters", "of": {"nucleus": "193Ir"}, "method": {"name": "r²SCAN", "program": "dft", "known_error": "These runs use's own PAW data, which differ from the ground state's."}, "notes": ["Spin–orbit coupling is left out, which can move the gradients at and beside Ir. In our tests it moved some heavy elements' by next to nothing, and Bi's in Bi₂Se₃ by over half."], "values": {"sites": {"Ir1": {"isomer_shift_mm_per_s": 0.1, "quadrupole_splitting_mm_per_s": 4.27, "Vzz_1e21_V_per_m2": 27.7, "asymmetry": 0, "Vzz_axis": "along c"}, "Ir2": {"isomer_shift_mm_per_s": 1.1, "quadrupole_splitting_mm_per_s": -1.16, "Vzz_1e21_V_per_m2": -7.5, "asymmetry": 0.01, "Vzz_axis": "along c (towards a neighbouring Ga)"}}, "mean_isomer_shift_mm_per_s": 0.76}, "structure": {"cell": {"a": 4.223, "c": 10.036}, "sites": [["Y", "2g", 0, 0.5, 0.2366], ["Rh", "1a", 0, 0, 0], ["Ir", "1b", 0.5, 0.5, 0], ["Ir", "2g", 0, 0.5, 0.6325], ["Ga", "1c", 0.5, 0.5, 0.5], ["Ga", "1d", 0, 0, 0.5], ["Ga", "2g", 0, 0.5, 0.8746]], "relaxed_in": "r²SCAN", "starting_structure": "a calculated one from the Alexandria database"}, "ground_state": {"method": "r²SCAN", "program": "dft", "energy_above_hull_meV_per_atom": 9, "magnetic_order": "none"}, "notes_on_the_results": {"notes": ["The parameters are for atoms at rest. Velocities are for the γ ray of 73 keV. The splitting has the sign of eQVzz, for the ground level's tabulated quadrupole moment Q of +751 mb (Stone, IAEA, INDC(NDS)-0833, 2021). A site's number counts its element's sites in the structure's order.", "By Löwdin's projections in the DFT code, Ir1's d orbitals hold 8.13 electrons, and dxy + dx²−y² − (dxz + dyz)/2 − dz² is −0.12, with z along the axis of Vzz; Ir2's d orbitals hold 8.22 electrons, and dxy + dx²−y² − (dxz + dyz)/2 − dz² is +0.03, with z along the axis of Vzz. These counts move charge from anions to cations, so they compare only between sites with like neighbours, and to about 0.03 electron. A positive imbalance makes Vzz more positive, but uneven p orbitals, which aren't counted, often outweigh it.", "The isomer shift is against Ir metal, from the density at the nucleus by a straight line that is fitted to the measured shifts of 7 sites. So few sites make the known error itself unsure, and five of them are complex ions, which we calculated in salts of our own choice."]}, "run_times": {"this_property": ["r²SCAN single point with electric field gradients (10 atoms, 2,250 k-points): 74 s on 4 vCPUs (Intel Xeon).", "r²SCAN single point with electric field gradients on a coarser k-mesh as a check (10 atoms, 1,024 k-points): 1.8 min on 4 vCPUs (Intel Xeon).", "r²SCAN single point (10 atoms, 486 k-points): 45 s on 4 vCPUs (AMD EPYC).", "Together these used 15 vCPU-minutes."]}}